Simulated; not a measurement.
{"formula": "BaYCuTe2Se", "space_group": "Cmcm", "property": "orbital make-up of the electronic states", "method": {"name": "r²SCAN+rVV10, with Löwdin's projections of the states", "program": "our DFT code", "known_error": "In our tests on 61 crystals, our DFT code and VASP agreed within 0.05 eV on a centre and 1 point on a share nine times in ten, but another choice of orbitals often changes a share by 10 to 60% of itself, and typically moves a centre by 0.1 eV, or by 0.3 for an early metal's d and 0.7 for a metal's p."}, "notes": ["Our DFT code projects the states on free atoms' orbitals, made orthogonal by Löwdin's method, and our own script averages over energy, so counts and shares are approximate.", "A shell's centre is the mean energy of the middle 80% of its filled states, over all its element's atoms, and its marks are the means around their 10% and 90% points. Its count includes its share of the bonds, so a formally empty shell has one too.", "Energies are from the valence-band top, and states are counted down to −12 eV, or −17 for Ba 5p, Y 4d, Te 5s, Te 5p and Se 4p. A shell may have gaps between its marks, so its centre is a mean and needn't be a level. Weight in a distant band can pull a mark far out, and the centre too.", "The shares of the highest filled and the lowest empty state are means over any states that are degenerate with them. Those within 0.3 eV can differ, since a flatter band nearby can outweigh that state.", "The rest of the states lies in shells that aren't named, such as most elements' outer s, or in no orbital, as between the atoms. Most metals' empty p shells aren't projected on, so their neighbours' counts and shares take in part of that weight.", "The empty d shell of Ba is projected on for the shares, and not for the counts.", "The d shells of Ba and Y are wide enough to take in part of the neighbours' states, so their weight in the filled states can be too high.", "These states are calculated without spin–orbit coupling, which would split Ba 5p, Se 4p and Te 5p.", "The remaining notes are on the crystal's structure and ground state.", "r²SCAN+rVV10 puts Cu's and Ag's filled d levels too high, so such a compound's gap is typically 0.6 to 1.1 eV too narrow, and can close.", "With spin–orbit coupling a gap in r²SCAN+rVV10 is usually too narrow, so it needn't be nearer the real one than the gap without."], "structure": {"cell": {"a": 4.327, "b": 14.663, "c": 10.849}, "sites": [["Ba", "4c", 0, 0.2693, 0.25], ["Y", "4a", 0, 0, 0], ["Cu", "4c", 0, 0.5293, 0.25], ["Te", "8f", 0, 0.3595, 0.5609], ["Se", "4c", 0, 0.9383, 0.25]], "relaxed_in": "r²SCAN+rVV10", "starting_structure": "a calculated one from the Open Quantum Materials Database"}, "values": {"filled_shells": {"Ba 5p": {"electrons_per_atom": 6.0, "centre_eV": -13.46, "lower_mark_eV": -13.9, "upper_mark_eV": -12.6}, "Y 4d": {"electrons_per_atom": 1.9, "centre_eV": null, "lower_mark_eV": null, "upper_mark_eV": -1.1}, "Cu 3d": {"electrons_per_atom": 9.8, "centre_eV": -2.02, "lower_mark_eV": -3.2, "upper_mark_eV": -0.9}, "Te 5s": {"electrons_per_atom": 1.8, "centre_eV": -10.79, "lower_mark_eV": -11.3, "upper_mark_eV": -9.4}, "Te 5p": {"electrons_per_atom": 4.9, "centre_eV": -2.36, "lower_mark_eV": -3.9, "upper_mark_eV": -0.8}, "Se 4p": {"electrons_per_atom": 5.0, "centre_eV": -3.24, "lower_mark_eV": -4.6, "upper_mark_eV": -1.0}}, "shares_within_0.3_eV_of_the_valence_band_top_percent": {"Te 5p": 47, "Cu 3d": 26, "Se 4p": 21, "Y 4d": 3, "Ba 5d": 1, "the rest": 2}, "shares_within_0.3_eV_of_the_conduction_band_bottom_percent": {"Y 4d": 49, "Ba 5d": 32, "Te 5p": 5, "Cu 3d": 4, "Se 4p": 3, "the rest": 7}, "shares_of_the_highest_filled_state_percent": {"Te 5p": 49, "Cu 3d": 25, "Se 4p": 24, "the rest": 1}, "shares_of_the_lowest_empty_state_percent": {"Y 4d": 49, "Ba 5d": 33, "Cu 3d": 5, "Se 4p": 3, "Te 5p": 2, "the rest": 7}}, "ground_state": {"method": "r²SCAN+rVV10", "program": "our DFT code", "energy_above_hull_meV_per_atom": 0, "magnetic_order": "none"}, "notes_on_the_results": {"notes": ["Part of Y 4d lies far down, among the s bands, which pull its lower mark down to −9.9 eV, and can pull its centre too, which comes out at −3.23 eV, so neither is given as a value.", "The highest energy at which Ba 5p holds most of the states is −13.27 eV, and the next band begins 0.20 eV above that."]}, "run_times": {"this_property": ["Our DFT code, r²SCAN+rVV10 single point with density of states, 2 runs (12 atoms, 147 k-points, 980-point k-mesh for the density of states): 45 to 53 s each on 16 vCPUs (AMD EPYC).", "Of these, the runs added for the analysis of the shells (methods run: r²SCAN+rVV10) used 12 vCPU-minutes.", "Of these, the runs added for the analysis of the band edges (methods run: r²SCAN+rVV10) used 14 vCPU-minutes.", "A calculation may also rest on runs that weren't added for it."]}}